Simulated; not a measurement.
{"formula": "Cd2Fe(PO4)2", "space_group": "P-1", "property": "magnetic ground state among collinear orders", "method": {"name": "r²SCAN+U (U = 2.5 eV on Fe)", "program": "dft", "known_error": "On oxides and halides with a U in our tests, it told rightly whether a magnet has a net moment or is an antiferromagnet in 158 of 184, missed measured ordered moments by 0.3 μB on average, and gave an order to 10 of 11 that really have none. Its competing phases and elements may have used any of our builds. Put on one zero, their energies agreed within 0.13 meV per atom in nine of ten, but about one magnetic run in fifty ended in another state."}, "notes": ["The moments are spins alone, and a site's is that within a sphere whose radius is about 0.4 of its atom's shortest bond.", "A label such as O2 counts that element's sites, in the structure's order.", "In our tests on oxides, the gap in r²SCAN with a U missed measured ones by 0.5 eV on average, and was about as often too wide as too narrow."], "caution": "Some of these results are doubtful; see the notes after them.", "values": {"magnetic_order": "antiferromagnetic", "kind_of_order_is_decided_in_this_method": true, "net_moment_μB_per_formula_unit": 0.0, "site_moments_μB": {"Fe": [3.43, -3.43], "O2": [0.04, -0.04], "O3": [0.03, -0.03]}, "list_of_orders": [{"order": "the ground state's order (spins opposed in all of the Fe–Fe pairs at 4.95 Å, all at 5.62 Å and all at 6.77 Å)", "energy_meV_per_magnetic_atom": -0.9}, {"order": "spins opposed in all of the Fe–Fe pairs at 4.95 Å, all at 5.62 Å and none at 6.77 Å", "energy_meV_per_magnetic_atom": -0.9}, {"order": "spins opposed in all of the Fe–Fe pairs at 4.95 Å, none at 5.62 Å and none at 6.77 Å", "energy_meV_per_magnetic_atom": -0.6}, {"order": "spins opposed in all of the Fe–Fe pairs at 4.95 Å, none at 5.62 Å and all at 6.77 Å", "energy_meV_per_magnetic_atom": -0.6}, {"order": "parallel spins", "energy_meV_per_magnetic_atom": 0}]}, "structure": {"cell": {"a": 4.952, "b": 5.623, "c": 6.769, "alpha": 74.66, "beta": 86.59, "gamma": 68.94}, "sites": [["Cd", "2i", 0.2937, 0.2774, 0.3085], ["Fe", "1a", 0, 0, 0], ["P", "2i", 0.3676, 0.3302, 0.7834], ["O", "2i", 0.1878, 0.6147, 0.6752], ["O", "2i", 0.2328, 0.2298, 0.9867], ["O", "2i", 0.3263, 0.6787, 0.1645], ["O", "2i", 0.3901, 0.1427, 0.6475]], "relaxed_in": "r²SCAN+U (U = 2.5 eV on Fe)", "starting_structure": "a calculated one from the Open Quantum Materials Database"}, "ground_state": {"method": "r²SCAN+U", "program": "dft", "energy_above_hull_meV_per_atom": 17}, "notes_on_the_results": {"notes": ["By their coarse meshes of k-points, the list's energies can be several meV off.", "The lowest orders that were compared lie within 1 meV per magnetic atom of each other, so in this method the crystal would order only below about 10 K, if at all, unless other pairs of spins couple more strongly.", "Spins are opposed in all of the Fe–Fe pairs at 4.95 Å and in all at 5.62 Å. The spins form alternating (111) layers, 3.9 Å apart.", "This is the lowest state found from nine collinear starts. The list's distances and energies, per Fe, are from rougher runs with fewer k-points, on the structure relaxed from parallel spins. With the full k-points, and relaxed only where that promised a gain, this state lies 0.9 meV per Fe below parallel spins. Relaxing this order promised next to no gain, so its structure is the one to which the parallel start relaxed. The list leaves out further states, from −0.2 up.", "The electrons with a U may settle in several states, and this is the lowest that a search found in this cell."]}}